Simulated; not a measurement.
{"formula": "ZnTaO3", "space_group": "P-1", "property": "electric field gradients and quadrupole couplings", "method": {"name": "r²SCAN", "program": "dft", "known_error": "In our tests on 74 crystals, 83 quadrupole couplings of various elements lay typically 10% from the measured ones, and within 25% four times in five, though small ones can be far off."}, "notes": ["The gradients are for atoms at rest. Vzz is the tensor's principal value of largest size. A coupling is the size of eQVzz/h, for the isotope's tabulated quadrupole moment Q (Stone, IAEA, INDC(NDS)-0833, 2021). A site's number counts its element's sites in the structure's order.", "Spin–orbit coupling is left out, which can move the gradients at and beside Ta. In our tests it moved some heavy elements' by next to nothing, and Bi's in Bi₂Se₃ by over half.", "The remaining notes are on the crystal's structure and ground state.", "The gap of an oxide of Zn, Cd, In or tetravalent Sn in r²SCAN is often half the real one."], "caution": "Some of these results are doubtful; see the notes after them.", "structure": {"cell": {"a": 3.841, "b": 3.895, "c": 9.362, "alpha": 89.49, "beta": 78.11, "gamma": 87.16}, "sites": [["Zn", "2i", 0.223, 0.2854, 0.0046], ["Ta", "2i", 0.3246, 0.9655, 0.3519], ["O", "2i", 0.2027, 0.0055, 0.5926], ["O", "2i", 0.3285, 0.4876, 0.3537], ["O", "2i", 0.4244, 0.9919, 0.1449]], "relaxed_in": "r²SCAN", "starting_structure": "a calculated one from the Alexandria database"}, "values": {"sites": {"Zn": {"Vzz_1e21_V_per_m2": 14.0, "asymmetry": 0.9, "Vzz_axis": "at 89° to its shortest bond (to O)", "isotope": "67Zn", "quadrupole_coupling_size_MHz": 41.4, "highest_NQR_line_MHz": 11.1}, "Ta": {"Vzz_1e21_V_per_m2": -34.6, "asymmetry": 0.1, "isotope": "181Ta", "quadrupole_coupling_size_MHz": 2655, "highest_NQR_line_MHz": 568}, "O1": {"Vzz_1e21_V_per_m2": -5.27, "asymmetry": 0.5, "isotope": "17O", "quadrupole_coupling_size_MHz": 3.26, "highest_NQR_line_MHz": 0.936}, "O2": {"Vzz_1e21_V_per_m2": 0.6, "asymmetry": 0.4, "isotope": "17O", "quadrupole_coupling_size_MHz": 0.372, "highest_NQR_line_MHz": 0.109}, "O3": {"Vzz_1e21_V_per_m2": -3.82, "asymmetry": 0.83, "isotope": "17O", "quadrupole_coupling_size_MHz": 2.36, "highest_NQR_line_MHz": 0.643}}}, "ground_state": {"method": "r²SCAN", "program": "dft", "energy_above_hull_meV_per_atom": 122, "magnetic_order": "none"}, "notes_on_the_results": {"notes": ["Where the asymmetry is near 1, Vzz's sign and axis say little."]}, "run_times": {"this_property": ["r²SCAN single point with electric field gradients (10 atoms, 288 k-points): 8 s on 16 vCPUs (AMD EPYC)."]}}